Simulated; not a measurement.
{"formula": "Ca3Y2Pt4", "space_group": "P2_1/c", "property": "orbital make-up of the electronic states", "method": {"name": "r²SCAN, with Löwdin's projections of the states", "program": "our DFT code", "known_error": "In our tests on 61 crystals, our DFT code and VASP agreed within 0.05 eV on a centre and 1 point on a share nine times in ten, but another choice of orbitals often changes a share by 10 to 60% of itself, and typically moves a centre by 0.1 eV, or by 0.3 for an early metal's d and 0.7 for a metal's p."}, "notes": ["Our DFT code projects the states on free atoms' orbitals, made orthogonal by Löwdin's method, and our own script averages over energy, so counts and shares are approximate.", "A shell's centre is the mean energy of the middle 80% of its filled states, over all its element's atoms, and its marks are the means around their 10% and 90% points. Its count includes its share of the bonds, so a formally empty shell has one too.", "Energies are from the Fermi level, and states are counted down to −12 eV, or −17 for Y 4d. A shell may have gaps between its marks, so its centre is a mean and needn't be a level. Weight in a distant band can pull a mark far out, and the centre too.", "Densities of states are of both spins, and are converged to about 5%, except beside narrow peaks and in dips. Those at the Fermi level are averaged over about 0.1 eV, so beside a steep edge they take in its tail.", "The rest of the states lies in shells that aren't named, such as most elements' outer s, or in no orbital, as between the atoms. Most metals' empty p shells aren't projected on, so their neighbours' counts and shares take in part of that weight.", "The empty d shell of Ca is projected on for the shares, and not for the counts.", "The d shells of Ca and Y are wide enough to take in part of the neighbours' states, so their weight in the filled states and at the Fermi level can be too high.", "These states are calculated without spin–orbit coupling, which would split Pt 5d."], "values": {"filled_shells": {"Y 4d": {"electrons_per_atom": 1.9, "centre_eV": -2.65, "lower_mark_eV": -4.4, "upper_mark_eV": -0.4}, "Pt 5d": {"electrons_per_atom": 9.3, "centre_eV": -3.25, "lower_mark_eV": -4.1, "upper_mark_eV": -2.3}}, "states_at_the_fermi_level_per_eV_per_atom": 0.44, "mean_states_per_eV_per_atom_in_ranges_from_the_fermi_level": {"−1.5 to 0 eV": 0.3, "−0.3 to 0 eV": 0.39, "0 to 0.3 eV": 0.54, "0 to 1.5 eV": 0.7}, "shares_at_the_fermi_level_percent": {"Y 4d": 32, "Ca 3d": 20, "Pt 5d": 10, "the rest": 38}, "states_at_the_fermi_level_per_eV_per_atom_of_its_element": {"Ca 3d": 0.27, "Y 4d": 0.63, "Pt 5d": 0.1}}, "structure": {"cell": {"a": 7.78, "b": 7.79, "c": 7.214, "beta": 108.42}, "sites": [["Ca", "2a", 0, 0, 0], ["Ca", "4e", 0.2488, 0.1791, 0.7546], ["Y", "4e", 0.3169, 0.6858, 0.9358], ["Pt", "4e", 0.0406, 0.6357, 0.1277], ["Pt", "4e", 0.4304, 0.0262, 0.1589]], "relaxed_in": "r²SCAN", "starting_structure": "a calculated one from the Alexandria database"}, "ground_state": {"method": "r²SCAN", "program": "our DFT code", "energy_above_hull_meV_per_atom": 48, "magnetic_order": "none"}, "notes_on_the_results": {"notes": ["Within 1.5 eV of the Fermi level the density of states, per eV and atom and averaged over about 0.1 eV, is highest (0.99) at +0.90 eV. Within 1.5 eV of the Fermi level it is lowest (0.055) at −1.45 eV."]}, "run_times": {"this_property": ["Our DFT code, r²SCAN single point with density of states, 2 runs (18 atoms, 5×5×5 k-mesh, 810-point k-mesh for the density of states): 2.8 to 2.9 min each on 16 vCPUs (Intel Xeon).", "Of these, the runs added for the analysis of the shells (methods run: r²SCAN) used 45 vCPU-minutes.", "Of these, the runs added for the analysis of the Fermi level (methods run: r²SCAN) used 47 vCPU-minutes.", "A calculation may also rest on runs that weren't added for it."]}}